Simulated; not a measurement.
{"formula": "PtAg2", "space_group": "P-3m1", "property": "plasma frequency and Fermi velocity", "method": {"name": "r²SCAN", "program": "The DFT code and BoltzTraP2 26.3.1", "known_error": "In our tests on 28 metals, its plasma frequencies missed the measured ones by 13% in the median and were mostly too high, most of all in the magnets Fe and FeSn, at 1.7 and 2.6 times the measured."}, "notes": ["BoltzTraP2 interpolated the bands from 456 irreducible k-points. The sums over the Fermi surface are at 300 K, without spin–orbit coupling. The plasma frequency is Drude's, unscreened. All electrons are taken to have one mean free path λ, which isn't calculated. Correlations that make electrons heavier are left out."], "structure": {"cell": {"a": 2.819, "c": 7.112}, "sites": [["Pt", "1a", 0, 0, 0], ["Ag", "2d", "1/3", "2/3", 0.3321]], "relaxed_in": "r²SCAN", "starting_structure": "a calculated one from the Alexandria database"}, "values": {"plasma_frequency_eV": 7.11, "rms_fermi_velocity_1e5_m_per_s": 9.49, "resistivity_times_mean_free_path_1e-16_ohm_m2": 9.48, "lowest_plasma_frequency_eV": 5.77, "highest_plasma_frequency_eV": 7.69, "resistivity_times_mean_free_path_along_best_axis_1e-16_ohm_m2": 7.94, "resistivity_times_mean_free_path_along_worst_axis_1e-16_ohm_m2": 15.5}, "ground_state": {"method": "r²SCAN", "program": "dft", "energy_above_hull_meV_per_atom": 0, "magnetic_order": "none"}, "notes_on_the_results": {"notes": ["The plasma frequency is 7.69 eV in the ab plane and 5.77 along c, with a root mean square of 7.11. On their own k-mesh, these sums have 0.35 states per eV and atom at the Fermi level.", "The resistivity times λ is 7.94 × 10⁻¹⁶ Ω m² in the ab plane and 15.5 along c, with a harmonic mean of 9.48."]}, "run_times": {"this_property": ["r²SCAN single point with band energies, 2 runs (3 atoms, 1,125 k-points): 8 s (bands at 183 k-points) and 12 s (bands at 456 k-points) on 4 vCPUs.", "BoltzTraP2, band interpolation and Boltzmann transport, 2 runs (3 atoms, 4 bands): 9 s (183 irreducible k-points) and 9 s (456 irreducible k-points) on 4 vCPUs (AMD EPYC).", "r²SCAN single point with band energies (3 atoms, 1,125 k-points, bands at 320 k-points): 10 s on 4 vCPUs (AMD EPYC).", "Together these used 3.2 vCPU-minutes."]}}